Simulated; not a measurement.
{"property": "core-level binding energies and their shifts (XPS)", "surface": "bare CoSi₂(111), ending in a Si–Co–Si trilayer", "species": "SiMe3(NMe2) ((dimethylamino)trimethylsilane), adsorbed whole. Its N is bonded to 1 Si of the surface.", "structure_from": "r²SCAN+rVV10 in our DFT code relaxed it, after a search with a learned potential. It's the lowest structure found in which the adsorbate stays whole, and its reactions, which may lead lower, weren't searched for. In that functional it lies at -1.11 eV from the clean slab and the free adsorbate.", "series": ["Core levels after adsorption of trimethylsilyl compounds, Me3SiX, on bare CoSi₂(111), ending in a Si–Co–Si trilayer, changing the group X", "Core levels after adsorption of SiMe3(NMe2) on bare silicides and aluminides, changing the compound"], "slab": "The slab was cut from the bulk crystal, with 3 Si–Co–Si trilayers. The lowest is held at the bulk's places. Here its cell has 55 Si, 27 Co, 5 C, 15 H and N in all, on 1.10 nm², which makes 0.91 of the added species per nm².", "definition": "A binding energy is the energy that takes one electron out of that atom's core shell, with the other electrons relaxed and the nuclei held, as in the main line of an X-ray photoelectron spectrum (XPS). It counts from the Fermi level. For a shift from a gas, the clean face's work function is added. A shift is this line less the other, so that a positive one is a higher binding energy. Its initial-state part is the change in the depth of the shell's Kohn–Sham level without a hole, and its final-state part is the rest, which is negative where the hole is better screened. Satellites, multiplets and vibrations are left out.", "method": "Plane-wave PAW DFT in VASP 6.6.1, in r²SCAN, RPBE and PBEsol, all on that one structure, with a cutoff of 450 eV, real-space projectors, Gaussian smearing of 0.15 eV, a shifted 3×3 mesh, and the Coulomb kernel cut off across the vacuum. The PAW files are Si_GW, Co, C, H and N_GW. Each energy is the difference of two self-consistent total energies, with and without the hole (ΔSCF). The hole is spherical and has no spin, and the rest of the core is frozen. The runs have no spin. The electron goes to the Fermi level. Our own classical correction, for a charge and its mirror image with the calculated dipole, takes out the repulsion of the hole's periodic images. Charges are Bader's, from critic2, and count the hole's own. They're only a rough guide to a shift, since a hole makes its atom's basin swell, and the border between two atoms of one element moves easily. So a species' gain of Bader electrons overstates what the hole draws from the slab, most of all where its atom is bonded to the surface. A bond here is a distance within about 0.4 Å of the sum of two covalent radii.", "scale": "The calculation gives only differences, so each functional is made to match one measured line of each element, which no shift depends on: Si 2p3/2 at 107.1 eV in SiH4 gas (our estimate from the 107.3 eV that Ozaki et al., 2016 give for Si 2p, which we take for the doublet's centre); N 1s at 405.52 eV in NH3 gas (as given by Jana and Herbert, 2023); C 1s at 290.84 eV in CH4 gas (as given by Wang and Chong, 2025); Co 2p3/2 at 778.06 eV from the Fermi level in CoTe₂ (as given by Shelke et al., 2025).", "known_errors": "Our lab check was on faces of metals, clean and with atoms or small molecules. r²SCAN missed 19 measured shifts of the substrate's own top atoms by 0.07 eV on average, or 20% of their mean size (RPBE by 0.06 eV and PBEsol by 0.06 eV), and by 0.1 at most, and had the right sign in 15 of the 15 of 0.2 eV or more. It missed 34 binding energies by 0.20 eV on average, or 0.05% (RPBE by 0.26 eV and PBEsol by 0.27 eV), and by 0.7 at most. In a change of those from one species or surface to another it missed by 0.29 eV, or 23% of the changes' mean size. That met our own marks. It had no case like this one, with such a species on this sort of substrate, so these values' errors may be larger. The scale of Co is set in a metallic crystal, and carries over to other materials less well. On such scales r²SCAN's binding energies of gases were off from measurements by -0.1 to +0.1 eV for Sn, -1.2 to -0.3 eV for Ti, -1.1 to -0.3 eV for Cr, +0.3 to +0.4 eV for Fe and +0.2 to +0.9 eV for Co (at most 0.3%), and no other element was tested. A distance between such a line and another element's has that error too, and shifts between like compounds should be surer. On the molecules by which we chose the PAW files, r²SCAN's shifts differed on average from those of all-electron PySCF, whose whole core relaxes, by 0.18 eV for Si (7%; 6 molecules; 0.11 eV in the final-state part alone), 0.04 eV for N (1%; 8 molecules; 0.02 eV in the final-state part alone), 0.05 eV for C (1%; 10 molecules; 0.03 eV in the final-state part alone) and 0.04 eV for Co (5%; 2 molecules; 0.17 eV in the final-state part alone). In tests on Al, Cu or Ru, a line moved by 0.02 eV on average and 0.07 at most with the holes twice as far apart, at the same coverage (6 holes, in PBEsol); by 0.01 eV on average and 0.02 at most with a finer k-mesh (6 holes, in PBEsol); by 0.04 eV on average and 0.14 at most with a cutoff of 600 eV and exact projectors (6 holes, in r²SCAN). At the top of a tall species the holes' distance moved one by 0.11 eV. No thicker slab of a metal was tested. No shift of a surface species from a free molecule was checked against measurements, and such a one also has the error of the face's vacuum level. The lines are for this coverage, and include the field of the species in the other cells. In three PBEsol tests outside metals, a quarter of the coverage moved a line by 0.14 to 0.37 eV, or 14 to 27% of the species' change to the vacuum level. A line also depends on its structure: bonds 0.02 Å shorter moved one molecule's Hf 4f by 0.22 eV.", "substrate": {"about": "Its own lines are of a hole in a supercell of 81 atoms of the bulk crystal, at the slab's calculated lattice. The scales' crystals have lattices of their own, so even a pure metal's line can differ a little from the one that sets its scale.", "binding_energy_eV": {"Co 2p3/2": {"r²SCAN": 778.54, "RPBE": 778.61, "PBEsol": 778.59}, "Si 2p3/2": {"r²SCAN": 99.39, "RPBE": 99.5, "PBEsol": 99.58}}, "clean_face's_work_function_eV": {"r²SCAN": 5.29, "RPBE": 5.06, "PBEsol": 5.2}, "work_function_with_the_species_in_r²SCAN_eV": 3.76}, "lines": [{"line": "Si 2p3/2", "atom": "Si1", "which_is": "Si in SiMe3(NMe2), bonded to 3 C and N", "atoms_like_it_with_itself": 1, "bond_lengths_ang": {"C": [1.85, 1.86, 1.88], "N": [1.86]}, "height_over_the_clean_face's_outermost_heavy_atom_ang": 3.4, "doubt": "With a hole in every cell the work function is under 2 eV, so the species probably draws too many electrons. In one such test, putting the holes twice as far apart cut those by 30%, and the line by 0.11 eV.", "binding_energy_eV": {"r²SCAN": 101.2, "RPBE": 101.23, "PBEsol": 101.2}, "shifts": [{"from": "the substrate's own line", "eV": {"r²SCAN": 1.82, "RPBE": 1.74, "PBEsol": 1.62}, "initial-state_part_in_r²SCAN_eV": 0.1, "final-state_part_in_r²SCAN_eV": 1.72}, {"from": "free SiMe3(NMe2)'s Si bonded to N and 3 C", "eV": {"r²SCAN": 0.64, "RPBE": 0.51, "PBEsol": 0.54}, "initial-state_part_in_r²SCAN_eV": 2.26, "final-state_part_in_r²SCAN_eV": -1.62}], "in_r²SCAN": {"bader_charge_without_and_with_the_hole_e": [2.83, 2.0], "species'_gain_of_bader_electrons_with_the_hole": 0.34, "correction_for_the_hole's_images_already_included_eV": -0.16}}, {"line": "N 1s", "atom": "N2", "which_is": "N in SiMe3(NMe2), bonded to 2 C and Si, and to Si of the surface", "atoms_like_it_with_itself": 1, "bond_lengths_ang": {"C": [1.49, 1.49], "Si": [1.86], "surface Si": [2.07]}, "height_over_the_clean_face's_outermost_heavy_atom_ang": 2.3, "binding_energy_eV": {"r²SCAN": 399.58, "RPBE": 399.61, "PBEsol": 399.73}, "shifts": [{"from": "free SiMe3(NMe2)'s N bonded to 2 C and Si", "eV": {"r²SCAN": 1.14, "RPBE": 0.98, "PBEsol": 1.04}, "initial-state_part_in_r²SCAN_eV": 3.74, "final-state_part_in_r²SCAN_eV": -2.6}], "in_r²SCAN": {"bader_charge_without_and_with_the_hole_e": [-1.55, -1.35], "species'_gain_of_bader_electrons_with_the_hole": 0.34, "correction_for_the_hole's_images_already_included_eV": -0.06}}, {"line": "C 1s", "atom": "C3", "which_is": "C in SiMe3(NMe2), bonded to 3 H and N", "atoms_like_it_with_itself": 2, "bond_lengths_ang": {"H": [1.09, 1.09, 1.09], "N": [1.49]}, "height_over_the_clean_face's_outermost_heavy_atom_ang": 2.6, "binding_energy_eV": {"r²SCAN": 285.59, "RPBE": 285.61, "PBEsol": 285.58}, "shifts": [{"from": "free SiMe3(NMe2)'s C bonded to 3 H and N", "eV": {"r²SCAN": -0.28, "RPBE": -0.42, "PBEsol": -0.37}, "initial-state_part_in_r²SCAN_eV": 1.9, "final-state_part_in_r²SCAN_eV": -2.18}], "in_r²SCAN": {"bader_charge_without_and_with_the_hole_e": [0.23, -0.84], "species'_gain_of_bader_electrons_with_the_hole": 0.33, "correction_for_the_hole's_images_already_included_eV": -0.07}}, {"line": "C 1s", "atom": "C4", "which_is": "C in SiMe3(NMe2), bonded to 3 H and Si", "atoms_like_it_with_itself": 3, "bond_lengths_ang": {"H": [1.09, 1.09, 1.09], "Si": [1.86]}, "height_over_the_clean_face's_outermost_heavy_atom_ang": 3.3, "doubt": "With a hole in every cell the work function is under 2 eV, so the species probably draws too many electrons. In one such test, putting the holes twice as far apart cut those by 30%, and the line by 0.11 eV.", "binding_energy_eV": {"r²SCAN": 284.32, "RPBE": 284.43, "PBEsol": 284.4}, "shifts": [{"from": "free SiMe3(NMe2)'s C bonded to 3 H and Si", "eV": {"r²SCAN": -0.06, "RPBE": -0.17, "PBEsol": -0.14}, "initial-state_part_in_r²SCAN_eV": 1.6, "final-state_part_in_r²SCAN_eV": -1.66}], "in_r²SCAN": {"bader_charge_without_and_with_the_hole_e": [-0.75, -1.45], "species'_gain_of_bader_electrons_with_the_hole": 0.28, "range_of_the_like_atoms'_initial-state_shifts_from_this_one_eV": [-0.04, 0.3], "correction_for_the_hole's_images_already_included_eV": -0.17}}, {"line": "Si 2p3/2", "atom": "Si5", "which_is": "surface Si bonded to 3 Co, and to N of the species", "atoms_like_it_with_itself": 1, "bond_lengths_ang": {"Co": [2.29, 2.31, 2.34], "species N": [2.07]}, "height_over_the_clean_face's_outermost_heavy_atom_ang": 0.2, "binding_energy_eV": {"r²SCAN": 99.3, "RPBE": 99.4, "PBEsol": 99.51}, "shifts": [{"from": "the substrate's own line", "eV": {"r²SCAN": -0.09, "RPBE": -0.1, "PBEsol": -0.07}, "initial-state_part_in_r²SCAN_eV": 0.11, "final-state_part_in_r²SCAN_eV": -0.2}], "in_r²SCAN": {"bader_charge_without_and_with_the_hole_e": [0.8, -0.01], "correction_for_the_hole's_images_already_included_eV": 0.0}}], "agreement_of_the_functionals": {"shifts_whose_sign_they_agree_on": 4, "shifts_whose_sign_they_disagree_on": 0, "other_shifts_within_0.1_eV_of_zero_in_one_or_more": 2, "their_mean_span": "0.13 eV, or 19% of the shifts' mean size"}, "clean_face's_top_atoms'_binding_energies_in_r²SCAN_eV": ["Si bonded to 3 Co and 3 Si, 0.0 Å deep: 98.54", "Si bonded to 4 Co and 3 Si, 1.4 Å deep: 99.23", "Si bonded to 4 Co, 2.9 Å deep: 99.33"], "structure": {"about": "In Å, with z along the outward normal. The atoms with lines are numbered, and the rest of the species and the slab's nearest atoms follow.", "cell_ang": [[11.259, 0.0, 0.0], [-5.629, 9.75, 0.0], [0.0, 0.0, 24.0]], "atoms": ["Si1 0.00 0.00 0.00", "N2 0.51 -1.40 -1.12", "C3 -0.40 -2.53 -0.79", "C4 -1.84 0.22 -0.05", "Si5 0.52 -1.19 -3.18", "H -2.38 -0.65 0.33", "H -2.09 1.07 0.59", "H -2.22 0.44 -1.05", "C 0.48 -0.51 1.74", "H 0.04 0.23 2.41", "H 1.56 -0.49 1.90", "H 0.11 -1.49 2.05", "C 0.94 1.55 -0.36", "H 2.02 1.39 -0.42", "H 0.75 2.24 0.48", "H 0.62 2.05 -1.27", "C 1.89 -1.80 -0.73", "H 2.57 -0.95 -0.80", "H 2.25 -2.58 -1.40", "H 1.89 -2.20 0.29", "H -1.38 -2.37 -1.25", "H -0.52 -2.62 0.29", "H 0.02 -3.46 -1.18", "Co -1.33 -0.14 -4.04", "Co 2.39 -0.15 -4.04", "Co 0.54 -3.35 -4.08", "Si 0.53 0.94 -4.81", "Si -1.34 -2.29 -4.81", "Si 2.42 -2.30 -4.81", "Si 2.41 -4.47 -3.42", "Si 2.42 2.03 -3.45", "Si -1.35 -4.48 -3.46", "Si -1.35 2.04 -3.44", "Co 0.54 3.12 -4.08", "Si -3.23 -1.22 -3.40", "Si 4.29 -1.21 -3.40", "Co 4.29 -3.38 -4.04", "Co -3.22 -3.38 -4.05"]}, "run_times": ["the ground state of a slab in VASP, in PBEsol and then RPBE and then r²SCAN (103 atoms): 2,098 s on 16 vCPUs (AMD EPYC).", "a core hole of a slab in VASP, in PBEsol and then RPBE and then r²SCAN, 5 runs (103 atoms): 1,474 to 2,192 s each on 16 vCPUs (AMD EPYC, Intel Xeon)."]}